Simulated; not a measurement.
{"material": "HfO2 with Ba on 3.12% of the cation sites and compensating vacancies on 1.56% of the O sites, as a (111) film at +3% biaxial strain", "wanted": "its permittivity, stiffness and piezoelectric constants", "series": ["Fluorite oxides with 1 Ba on cation sites and 1 anion vacancy, in a cell of 32 formula units, as a (111) film at +3% strain: the host changes", "HfO2 with 1 X on cation sites and 1 anion vacancy, in a cell of 32 formula units, as a (111) film at +3% strain: the element X changes", "HfO2 with 1 Ba on cation sites and 1 anion vacancy, in a cell of 32 formula units, as a (111) film: the strain changes"], "method": "Plane-wave PAW DFT in our DFT code, at 0 K, in a neutral periodic cell of 32 formula units, Hf31BaO63, with a smooth cutoff centred at 570 eV (510 in HSE06). Structures were searched with the learned potential PET-MAD, and relaxed on the forces of r²SCAN+rVV10. The cations are in one fixed quasi-random arrangement. Vacancies and guest anions are on the lowest sites that a search of each stress-free phase found. The search for the tetragonal phase leans against forms in which Hf and Zr lose their eighth bond, so such a form can lie lower. The film is a bulk cell with no surfaces, whose plane is held at this strain from the same composition's stress-free polar phase (positive is tensile). It can stretch and shear out of that plane. The other phases are clamped to that plane, each in the lowest of the orientations that fit it best. One that wasn't found may last in an orientation that fits less well. Values in r²SCAN, PBEsol and LDA are each relaxed again in that functional, on its own lattice. Gaps are between the last filled and the first empty level on four k-points that include Γ, after a search for lower electronic states, and HSE06's are on the r²SCAN+rVV10 structures. Optical permittivities and Born charges are by perturbation theory, on k-points that our DFT code refines. The ions' harmonic response, the stiffness and the Berry phases are by finite differences on the k-point (¼, ¼, ¼).", "definitions": "Permittivities are relative and at fixed strain, stiffnesses are at fixed field, and piezoelectric constants are the proper ones. All are those of one domain, with no part from moving walls, hopping defects or a change of phase. Axes 1, 2 and 3 are x, y and z, which lie along or near each cell's a, b and c. In the polar phase a is the long axis, and c points along the polarisation as counted from the fluorite structure. The tetragonal phase has a cell like the fluorite's, and its fourfold axis is that of its largest shift, which is usually a. d33f is along the normal of the film, with the plane across it clamped. A mean is a third of the trace. Stiffnesses are the slopes of the stress in the strained state, and C13 is that of σ3. The effective polar frequency is that at which one vibration with all the Born charges' strength would give the ions' part of the permittivity. The shifts are means along axis 3, for a field or a strain along it, and linearity is tested only there. Coordinations are Hoppe's effective ones.", "known_errors": ["Mean errors of r²SCAN+rVV10 against measurements at room temperature, with marks that were set beforehand: monoclinic and polar fluorites' static permittivity, 17% on 4 values (mark 25%); bulk yttria-stabilised zirconia's static permittivity, 21% on 4 values (mark 20%) and 44% on 1 change with doping, which misses; doped tetragonal and cubic films' static permittivity, 41% on 6 values (mark 25%), which misses; yttria-stabilised zirconia's optical permittivity, 9% on 1 value (mark 10%).", "For HfO2 and its alloys alone, the sizes were off by these amounts: static permittivity −31 to +145% (8 values).", "For ZrO2 and its alloys alone, the sizes were off by these amounts: static permittivity −11 to +27% (6 values); optical permittivity +9% (1 value).", "Laboratories differ by up to about half on these permittivities. Stiffnesses, piezoelectric constants, strained films and uncompensated vacancies weren't checked against measurements.", "Against denser k-meshes, in one or two doped cells, the semilocal permittivities, stiffnesses and e33 moved by 0.2% at most, and the shears' e by under 2%, but the one k-point splits tetragonal HfO2's two equal principal values by up to 6%.", "In 16 polar cells VASP, along our DFT code's patterns of shifts, differed on average by 2.9% in the ions' part of ε33, 3.7% in e33 and 0.6% in C33.", "In 3 doped hafnias, the standard deviation between two or three quasi-random arrangements was 0 to 2% in the monoclinic phase's mean static permittivity, 1 to 5% in the polar one's, 18 to 39% in the tetragonal one's and 7 to 43% in e33.", "In 5 doped zirconias, the standard deviation between two or three quasi-random arrangements was 0 to 1% in the monoclinic phase's mean static permittivity, 1 to 10% in the polar one's, 2 to 7% in the tetragonal one's and 3 to 32% in e33."], "doubts": ["Some of these results are doubtful; see the notes after them."], "phases": {"polar orthorhombic (Pca2₁)": {"mean_static_permittivity": {"r²SCAN+rVV10": 26.1, "r²SCAN": 27.9, "PBEsol": 28.2, "LDA": 25.3}, "static_permittivity_normal_to_the_film": {"r²SCAN+rVV10": 23.0, "r²SCAN": 25.8, "PBEsol": 24.8, "LDA": 22.8}, "static_permittivity_11_22_33": {"r²SCAN+rVV10": [21.0, 27.3, 30.0], "r²SCAN": [21.0, 29.4, 33.4], "PBEsol": [22.7, 29.8, 31.9], "LDA": [21.7, 27.1, 27.0]}, "mean_optical_permittivity": {"r²SCAN+rVV10": 4.68, "r²SCAN": 4.63, "PBEsol": 5.08, "LDA": 5.11}, "e33_C_per_m2": {"r²SCAN+rVV10": -2.28, "r²SCAN": -3.15, "PBEsol": -2.3, "LDA": -1.54}, "e31_C_per_m2": {"r²SCAN+rVV10": -4.4, "r²SCAN": -6.09, "PBEsol": -4.46, "LDA": -2.51}, "e32_C_per_m2": {"r²SCAN+rVV10": -2.51, "r²SCAN": -3.19, "PBEsol": -2.56, "LDA": -1.84}, "e15_C_per_m2": {"r²SCAN+rVV10": -0.72, "r²SCAN": -0.91, "PBEsol": -0.77, "LDA": -0.51}, "e24_C_per_m2": {"r²SCAN+rVV10": 0.35, "r²SCAN": 0.21, "PBEsol": 0.36, "LDA": 0.58}, "d33f_pm_per_V": {"r²SCAN+rVV10": -1.64, "r²SCAN": -4.1, "PBEsol": -1.47, "LDA": -0.01}, "C11_C22_C33_GPa": {"r²SCAN+rVV10": [172, 337, 336], "r²SCAN": [40, 308, 294], "PBEsol": [160, 320, 319], "LDA": [288, 356, 360]}, "C23_C13_C12_GPa": {"r²SCAN+rVV10": [85, 17, 49], "r²SCAN": [58, -52, -8], "PBEsol": [81, 17, 45], "LDA": [107, 78, 101]}, "C44_C55_C66_GPa": {"r²SCAN+rVV10": [78, 45, 93], "r²SCAN": [74, 11, 83], "PBEsol": [71, 38, 85], "LDA": [79, 60, 98]}, "gap_eV": {"r²SCAN+rVV10": 4.53, "r²SCAN": 4.59, "PBEsol": 3.99, "LDA": 3.96, "HSE06": 5.62}, "lattice_constants_A": {"r²SCAN+rVV10": [5.328, 5.085, 5.118], "r²SCAN": [5.358, 5.098, 5.133], "PBEsol": [5.322, 5.086, 5.115], "LDA": [5.268, 5.044, 5.07]}, "what_explains_them_in_r²SCAN+rVV10": {"angles_deg": [92.1, 92.1, 91.8], "volume_per_cation_site_A3": 34.6, "density_g_per_cm3": 10.015, "by_element": {"Ba": {"coordination": 7.0, "bond_A": 2.613, "bader_charge_e": 1.54, "mean_born_charge_e": 2.83, "shift_against_O_pm_per_MV_per_cm": 0.74, "shift_against_O_pm_per_percent_of_strain": -2.42}, "Hf": {"coordination": 6.4, "bond_A": 2.135, "bader_charge_e": 2.73, "mean_born_charge_e": 5.18, "shift_against_O_pm_per_MV_per_cm": 1.11, "shift_against_O_pm_per_percent_of_strain": -1.5}, "O": {"coordination": 3.2, "bond_A": 2.137, "bader_charge_e": -1.37, "mean_born_charge_e": -2.59}}, "mean_stress_in_the_plane_GPa": 8.5, "anions'_mean_polar_shift_A": 0.247, "vacancies'_and_guest_anions'_sites": [{"what": "anion vacancy", "bonded_sites": ["Ba", "Hf", "Hf"], "nearest_dopant_A": 2.0}], "effective_polar_frequency_per_cm": 263, "ions'_part_of_the_permittivity_33": {"linear": 25.4, "between fields of ±1 MV/cm": 25.4}, "with_the_ions_clamped": {"e33_C_per_m2": 0.55, "C33_GPa": 416}, "ions'_part_of_e33_C_per_m2": {"linear": -2.83, "between strains of ±0.5%": -2.87}}}, "tetragonal (P4₂/nmc)": {"orientation": "It has its fourfold axis at about 55° to the film's normal.", "mean_static_permittivity": {"r²SCAN+rVV10": 25.5, "r²SCAN": 24.7, "PBEsol": 27.3, "LDA": 27.9}, "static_permittivity_normal_to_the_film": {"r²SCAN+rVV10": 23.0, "r²SCAN": 23.0, "PBEsol": 24.5, "LDA": 22.5}, "static_permittivity's_principal_values": {"r²SCAN+rVV10": [19.0, 27.5, 29.9], "r²SCAN": [19.0, 27.3, 27.9], "PBEsol": [20.2, 28.5, 33.2], "LDA": [20.1, 28.9, 34.7]}, "mean_optical_permittivity": {"r²SCAN+rVV10": 4.64, "r²SCAN": 4.6, "PBEsol": 5.02, "LDA": 5.07}, "gap_eV": {"r²SCAN+rVV10": 4.65, "r²SCAN": 4.64, "PBEsol": 4.1, "LDA": 4.13, "HSE06": 5.8}, "lattice_constants_A": {"r²SCAN+rVV10": [5.123, 5.142, 5.232], "r²SCAN": [5.136, 5.16, 5.248], "PBEsol": [5.119, 5.145, 5.227], "LDA": [5.079, 5.096, 5.175]}, "share_of_Hf_and_Zr_with_eight_bonds_of_those_that_vacancies_allow": {"r²SCAN+rVV10": 0.11, "r²SCAN": 0.15, "PBEsol": 0.15, "LDA": 0.22}, "what_explains_them_in_r²SCAN+rVV10": {"angles_deg": [90.2, 93.1, 93.6], "volume_per_cation_site_A3": 34.34, "density_g_per_cm3": 10.093, "by_element": {"Ba": {"coordination": 8.1, "bond_A": 2.651, "bader_charge_e": 1.55, "mean_born_charge_e": 2.77, "shift_against_O_pm_per_MV_per_cm": 0.34}, "Hf": {"coordination": 6.4, "bond_A": 2.127, "bader_charge_e": 2.73, "mean_born_charge_e": 5.14, "shift_against_O_pm_per_MV_per_cm": 0.64}, "O": {"coordination": 3.2, "bond_A": 2.131, "bader_charge_e": -1.37, "mean_born_charge_e": -2.57}}, "mean_stress_in_the_plane_GPa": 3.9, "anions'_mean_tetragonal_shift_along_a_b_c_A": [0.04, 0.03, 0.3], "vacancies'_and_guest_anions'_sites": [{"what": "anion vacancy", "bonded_sites": ["Ba", "Hf", "Hf", "Hf"], "nearest_dopant_A": 2.1}], "effective_polar_frequency_per_cm": 265, "ions'_part_of_the_permittivity_33": {"linear": 15.6, "between fields of ±1 MV/cm": 15.6}}}, "monoclinic (P2₁/c)": {"orientation": "It has its long axis (when stress-free) at about 55° to the film's normal, its twofold axis at about 55° to the film's normal and the normal within its obtuse angle.", "mean_static_permittivity": {"r²SCAN+rVV10": 18.7, "r²SCAN": 19.1, "PBEsol": 19.7, "LDA": 18.7}, "static_permittivity_normal_to_the_film": {"r²SCAN+rVV10": 19.3, "r²SCAN": 19.7, "PBEsol": 20.3, "LDA": 19.3}, "static_permittivity's_principal_values": {"r²SCAN+rVV10": [15.4, 19.6, 21.0], "r²SCAN": [15.5, 20.0, 21.8], "PBEsol": [16.0, 20.7, 22.3], "LDA": [15.4, 19.8, 21.0]}, "mean_optical_permittivity": {"r²SCAN+rVV10": 4.67, "r²SCAN": 4.63, "PBEsol": 5.06, "LDA": 5.09}, "gap_eV": {"r²SCAN+rVV10": 4.52, "r²SCAN": 4.54, "PBEsol": 3.93, "LDA": 3.91, "HSE06": 5.6}, "lattice_constants_A": {"r²SCAN+rVV10": [5.148, 5.329, 4.972], "r²SCAN": [5.17, 5.339, 4.988], "PBEsol": [5.147, 5.331, 4.968], "LDA": [5.095, 5.291, 4.923]}, "what_explains_them_in_r²SCAN+rVV10": {"angles_deg": [91.0, 96.0, 91.1], "volume_per_cation_site_A3": 33.9, "density_g_per_cm3": 10.222, "by_element": {"Ba": {"coordination": 6.2, "bond_A": 2.574, "bader_charge_e": 1.53, "mean_born_charge_e": 2.89, "shift_against_O_pm_per_MV_per_cm": 0.63}, "Hf": {"coordination": 6.6, "bond_A": 2.126, "bader_charge_e": 2.72, "mean_born_charge_e": 5.14, "shift_against_O_pm_per_MV_per_cm": 0.55}, "O": {"coordination": 3.3, "bond_A": 2.126, "bader_charge_e": -1.36, "mean_born_charge_e": -2.57}}, "mean_stress_in_the_plane_GPa": 0.4, "vacancies'_and_guest_anions'_sites": [{"what": "anion vacancy", "bonded_sites": ["Ba", "Hf", "Hf"], "nearest_dopant_A": 2.0}], "effective_polar_frequency_per_cm": 329, "ions'_part_of_the_permittivity_33": {"linear": 14.8, "between fields of ±1 MV/cm": 14.8}}}}, "changes": {"from": "HfO2 with Ba on 3.12% of the cation sites and compensating vacancies on 1.56% of the O sites, as a (111) film at 0% biaxial strain", "the polar phase's static permittivity normal to the film": {"r²SCAN+rVV10": 1.6, "r²SCAN": 3.6, "PBEsol": 2.0, "LDA": 1.3, "methods_agree_on_the_sign": "yes"}, "the polar phase's e33, in C/m²": {"r²SCAN+rVV10": -0.84, "r²SCAN": -1.84, "PBEsol": -0.93, "LDA": 0.01, "methods_agree_on_the_sign": "too close to tell"}, "the polar phase's d33 with its plane clamped, in pm/V": {"r²SCAN+rVV10": 0.63, "r²SCAN": -1.47, "PBEsol": 0.82, "LDA": 1.91, "methods_agree_on_the_sign": "no"}, "the tetragonal phase's static permittivity normal to the film, with its fourfold axis at about 55° to the film's normal": {"r²SCAN+rVV10": -5.4, "r²SCAN": -7.1, "PBEsol": -6.3, "LDA": -5.7, "methods_agree_on_the_sign": "yes", "note": "In at least one method the other case's tetragonal cell is far from its pure phase."}}, "r²SCAN+rVV10_structure_of_the_polar_phase": {"cell_A": [[10.653, -0.173, -0.212], [-0.167, 10.166, -0.212], [-0.167, -0.173, 10.233]], "fractional_positions": {"Ba": "0.0103 0.0276 0.0158", "Hf": "0.9800 0.9868 0.5005; 0.0125 0.7599 0.7534; 0.0151 0.7510 0.2430; 0.9768 0.4853 0.9944; 0.9790 0.4959 0.5058; 0.0164 0.2599 0.7393; 0.0054 0.2695 0.2698; 0.7684 0.9919 0.7512; 0.7633 0.9934 0.2525; 0.7410 0.7620 0.0021; 0.7328 0.7587 0.5012; 0.7624 0.4937 0.7503; 0.7656 0.4967 0.2489; 0.7260 0.2561 0.9998; 0.7296 0.2532 0.5006; 0.4880 0.9830 0.9988; 0.4807 0.9854 0.5012; 0.5172 0.7553 0.7476; 0.5141 0.7538 0.2461; 0.4881 0.4914 0.9988; 0.4828 0.4881 0.4968; 0.5127 0.2529 0.7449; 0.5120 0.2550 0.2486; 0.2656 0.9865 0.7546; 0.2651 0.9916 0.2552; 0.2389 0.7513 0.9998; 0.2298 0.7573 0.5004; 0.2704 0.4997 0.7433; 0.2646 0.4907 0.2467; 0.2507 0.2632 0.9885; 0.2346 0.2532 0.4999", "O": "0.8604 0.8553 0.8708; 0.8851 0.8578 0.6267; 0.8540 0.8621 0.3813; 0.8784 0.8464 0.1366; 0.9314 0.5922 0.8271; 0.8167 0.5944 0.5754; 0.9308 0.5934 0.3308; 0.8175 0.5896 0.0744; 0.8506 0.3592 0.8757; 0.8850 0.3606 0.6255; 0.8582 0.3578 0.3761; 0.8915 0.3565 0.1273; 0.9231 0.1049 0.7986; 0.8125 0.0889 0.5619; 0.9326 0.0927 0.3195; 0.7979 0.1039 0.0864; 0.6142 0.8914 0.8773; 0.6334 0.8917 0.6250; 0.6061 0.8892 0.3762; 0.6347 0.8929 0.1245; 0.6801 0.6553 0.8231; 0.5685 0.6554 0.5733; 0.6796 0.6556 0.3229; 0.5720 0.6574 0.0747; 0.6065 0.3905 0.8738; 0.6346 0.3901 0.6246; 0.6091 0.3917 0.3758; 0.6364 0.3917 0.1251; 0.6733 0.1527 0.8236; 0.5669 0.1549 0.5736; 0.6745 0.1563 0.3238; 0.5536 0.1589 0.0729; 0.3674 0.8532 0.8761; 0.3840 0.8584 0.6281; 0.3565 0.8564 0.3772; 0.3916 0.8618 0.1264; 0.4344 0.5962 0.8280; 0.3199 0.5955 0.5751; 0.4303 0.5906 0.3234; 0.3201 0.5875 0.0755; 0.3620 0.3620 0.8666; 0.3878 0.3579 0.6198; 0.3555 0.3569 0.3697; 0.3910 0.3597 0.1204; 0.4253 0.0968 0.8330; 0.3173 0.0933 0.5774; 0.4285 0.0941 0.3285; 0.2893 0.0922 0.0773; 0.1295 0.8786 0.8709; 0.1317 0.8962 0.6236; 0.1059 0.8866 0.3775; 0.1509 0.8650 0.1380; 0.1786 0.6456 0.8267; 0.0700 0.6579 0.5804; 0.1814 0.6488 0.3289; 0.0754 0.6375 0.0810; 0.1087 0.3825 0.8850; 0.1385 0.3916 0.6278; 0.1093 0.3973 0.3838; 0.1380 0.3459 0.1316; 0.1746 0.1496 0.8276; 0.0674 0.1612 0.5658; 0.1726 0.1529 0.3221"}}, "notes_on_the_results": {"doubts": ["The methods disagree widely on the polar phase's e33, in C/m²: from -3.15 to -1.54.", "In every method the tetragonal cell has distorted with the cell's own period, and only 11 to 22% of the Hf and Zr that could have eight bonds keep them. That can halve its permittivity."]}, "run_times": ["one phase's search with PET-MAD, and its r²SCAN+rVV10 relaxations in our DFT code, 3 runs (95 atoms): 402 to 1,576 s each on 4 vCPUs (AMD EPYC).", "one phase's search with PET-MAD, and its r²SCAN+rVV10 relaxations in our DFT code, 3 runs (95 atoms): 606 to 2,092 s each on 8 vCPUs (AMD EPYC).", "one phase's r²SCAN+rVV10 relaxations in our DFT code as a clamped film, with starts and steps from PET-MAD, 3 runs (95 atoms): 417 to 1,286 s each on 8 vCPUs (Intel Xeon).", "r²SCAN+rVV10 relaxations and responses to fields and strains, for 3 phases, in our DFT code (95 atoms): 8,059 s on 16 vCPUs (Intel Xeon Platinum 8375C).", "the phases relaxed again in r²SCAN, in our DFT code, with steps from PET-MAD (95 atoms): 229 s on 8 vCPUs (AMD EPYC).", "r²SCAN relaxations and responses to fields and strains, for 3 phases, in our DFT code (95 atoms): 2,838 s on 16 vCPUs (Intel Xeon).", "the phases relaxed again in PBEsol, in our DFT code, with steps from PET-MAD (95 atoms): 168 s on 8 vCPUs (Intel Xeon).", "PBEsol relaxations and responses to fields and strains, for 3 phases, in our DFT code (95 atoms): 2,052 s on 16 vCPUs (AMD EPYC).", "the phases relaxed again in LDA, in our DFT code, with steps from PET-MAD (95 atoms): 573 s on 8 vCPUs (Intel Xeon).", "LDA relaxations and responses to fields and strains, for 3 phases, in our DFT code (95 atoms): 1,038 s on 16 vCPUs (AMD EPYC).", "HSE06 single points in our DFT code, with a search for lower electronic states (95 atoms): 32 s on one H100."]}